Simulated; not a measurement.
{"subject": "Diffusion of one Pt adatom on Co(0001) under 3% of biaxial compression", "series": ["Adatoms on Co(0001) under 3% of biaxial compression, in which the adatom changes", "Pt adatoms on Co(0001), under strain, in which the biaxial strain changes"], "substrate": "The cell has Co₆₄ and one adatom, in 9.76 × 9.76 Å at 60°, and is 22.0 Å high. It was cut from the hcp crystal (a = 2.516 Å in RPBE, and r²SCAN+rVV10's c/a of 1.626), with close-packed rows along x, and its lowest 32 atoms are held. In RPBE the slab's moments of over 0.3 μB are all parallel. The clean slab was relaxed in each semilocal method, also from one random shake, which found nothing lower by over 0.02 eV. No other reconstruction was tried, whatever the real face does.", "method": {"RPBE": "Plane-wave PAW in the DFT code, with a cutoff of 420 eV (the middle of a smooth one), 3 × 3 k-points centred on Γ, Gaussian smearing of 0.15 eV extrapolated to zero, and a dipole correction. Spin is collinear, with a free moment. Each site and saddle is converged to 0.03 eV/Å on DFT's own forces, and each saddle's DFT curvature along its path is negative or nearly zero, unless a doubt says otherwise. Forces had an SCF tolerance of 1e-6 eV an atom, which is looser than the default. Each energy had the default, and the program's search for lower electronic states. In a magnetic slab that search keeps the order of the slab's moments.", "r²SCAN+rVV10": "Converged in the same way at its own lattice constant (-2.1%), with a cutoff of 570 eV. RPBE's points didn't give its barriers, so it had a search of its own, from those paths.", "search": "The learned potential PET-OMat-S v1.0.0, corrected to this case's 35 RPBE points, proposed the structures. From 6 unlike places it found 2 sites and traced 2 paths between sites, and 5 exchanges with one surface atom, of which DFT followed the lowest if it came within about 0.6 eV of the hops. Every energy here is DFT's, but which sites a saddle joins, and the stability of each point in other directions, rest on that corrected potential. An exchange that DFT didn't follow can still end far below the adatom's lowest site.", "left_out": "The energies have no zero-point or thermal part, and no spin–orbit coupling. The cell is neutral, and the surface has no defects but those named."}, "known_errors": ["No measurement on a strained, capped, alloyed or partly covered metal was compared. Against 87 measured barriers on flat faces, mostly of metals, r²SCAN+rVV10's median error is 26% (0.08 eV), more often too high than too low, which misses our mark of 20%. Between cases that share an adatom or a substrate and differ by over 0.1 eV, it has the right order in 169 of 186 pairs, with a mean error of 47% of the mean difference. The measurements have errors too, and those of different laboratories sometimes differ severalfold. On the 67 that all three have, the median errors are 25% in r²SCAN+rVV10, 26% in PBEsol and 19% in RPBE.", "Against 26 measured adsorption energies of metal atoms, nearly all on metals, r²SCAN+rVV10's median error is 26% (0.53 eV; always guessing the measured median gives 15%), and it binds too strongly in 21. That misses our mark of 10%.", "A harder search from other starts, begun on another potential, was made for 24 random cases of this sort. It changed none of 31 barriers by over 0.03 eV, and 2 more had a value in only one of the searches. Rearranged structures are only met by chance, and it met one over 0.1 eV below the usual search's lowest in 1 of those cases. In one its lowest site was 1.6 eV (20%) higher.", "In 15 random cases on flat metals, two more layers with a finer k-mesh and more vacuum changed barriers by a mean of 0.01 eV (2% of their mean size) and at most 0.03 eV, and adsorption energies by a mean of 0.04 eV (1% or less of their mean size) and at most 0.14 eV. In 1 case the larger cell gave no barrier. In one more the two cells' lowest sites were unlike structures, 2.8 eV apart.", "In 11 random cases on flat metals, a wider cell changed barriers by a mean of 0.01 eV (3% of their mean size) and at most 0.07 eV, and adsorption energies by a mean of 0.04 eV (1% of their mean size) and at most 0.11 eV. In one more the two cells' lowest sites were unlike structures, 1.1 eV apart."], "meanings": "An adsorption energy is from the clean slab and the free atom, and is negative where the atom binds. A barrier for hopping is the highest saddle on the lowest route that was found from the adatom's lowest site to a copy of it, less that site's energy. A structure counts as rearranged, and not as a site, if an atom of the slab has left its place, or if the adatom lies over 2 Å below where it would touch the slab from above (by covalent radii).", "energies_eV": {"barrier for hopping, in the easiest direction": {"RPBE": 0.112, "r²SCAN+rVV10": 0.079}, "adsorption energy": {"RPBE": -4.287, "r²SCAN+rVV10": -5.256}}, "rates_per_second": {"about": "At 25, 100, 250 and 400 °C, for crossing one copy of that saddle from the site that its barrier counts from, by transition-state theory with no tunnelling or recrossing. Every method takes RPBE's prefactors, which treat the adatom alone, on a held slab, as a quantum harmonic oscillator. The prefactors haven't been checked against measurements, and an error of 0.1 eV in a barrier changes a rate 49-fold at 25 °C and 5.6-fold at 400 °C.", "hopping, in the easiest direction": {"prefactor": "1.6e12, 1.6e12, 1.6e12, 1.5e12 (from vibrations of 1.7, 1.8 and 4.2 THz at the site, and 2.0 and 4.2 THz across the saddle)", "RPBE": "2.0e10, 4.8e10, 1.3e11, 2.2e11", "r²SCAN+rVV10": "7.2e10, 1.3e11, 2.7e11, 4.0e11"}}, "routes_in_RPBE": {"barrier for hopping, in the easiest direction": "Routes of this height span the whole plane. On the corrected potential one of them has 2 moves, of 1.3 and 1.5 Å, and advances by (-1.2, 2.1) Å."}, "sites_and_saddles_in_RPBE": {"lowest site": {"place": "an hcp hollow (above an atom of the second layer)", "nearest_neighbours_A": "1 Co at 2.43, 2 Co at 2.44", "height_over_the_clean_slab's_outermost_atom_A": 1.99, "most_displaced_atom_of_the_slab": "Co, by 0.07 Å", "adatom's_Bader_charge_e": -0.46, "adatom's_Hirshfeld_moment_muB_along_the_top_layer's": 0.55, "change_in_the_work_function_eV": -0.28, "atoms_around_the_adatom_A": "Pt 0.00 0.00 0.00; Co 1.26 -0.72 -1.95; Co -1.27 -0.72 -1.95; Co -0.01 1.47 -1.94; Co -0.01 -2.82 -1.97; Co 2.44 1.42 -1.98; Co -2.45 1.42 -1.98; Co -0.01 0.01 -3.97"}, "saddle of the hop": {"energy_over_the_lowest_site_eV": 0.112, "place": "0.3 Å from a bridge", "nearest_neighbours_A": "2 Co at 2.41, 1 Co at 2.58", "height_over_the_clean_slab's_outermost_atom_A": 2.0, "most_displaced_atom_of_the_slab": "Co, by 0.15 Å", "adatom's_Bader_charge_e": -0.46, "adatom's_Hirshfeld_moment_muB_along_the_top_layer's": 0.52, "change_in_the_work_function_eV": -0.28, "adatom's_rough_share_of_the_motion_along_the_path": 0.82, "atoms_around_the_adatom_A": "Pt 0.00 0.00 0.00; Co 1.29 0.31 -2.01; Co -1.29 0.31 -2.01; Co 0.00 -1.79 -1.85; Co 0.00 2.39 -1.90; Co -2.45 -1.82 -1.99; Co 2.45 -1.82 -1.99; Co -2.45 2.43 -2.01; Co 2.45 2.43 -2.01; Co 0.00 1.01 -4.00"}, "other site 1": {"energy_over_the_lowest_site_eV": 0.102, "place": "an fcc hollow (above no atom of the second layer)", "nearest_neighbours_A": "3 Co at 2.44", "height_over_the_clean_slab's_outermost_atom_A": 2.03, "most_displaced_atom_of_the_slab": "Co, by 0.07 Å", "adatom's_Bader_charge_e": -0.46, "adatom's_Hirshfeld_moment_muB_along_the_top_layer's": 0.52, "change_in_the_work_function_eV": -0.28, "atoms_around_the_adatom_A": "Pt 0.00 0.00 0.00; Co 1.26 0.72 -1.97; Co -1.25 0.72 -1.97; Co 0.00 -1.45 -1.97; Co -2.44 -1.41 -2.01; Co 0.00 2.83 -2.01; Co 2.45 -1.41 -2.01"}}, "in_the_other_searches": {"r²SCAN+rVV10": {"lowest site": {"place": "a bridge", "nearest_neighbours_A": "2 Co at 2.36, 1 Co at 2.58, 1 Co at 2.65", "size_of_the_adatom's_moment_muB": 0.62}, "saddle of the easiest hop": {"place": "an fcc hollow (above no atom of the second layer)", "nearest_neighbours_A": "1 Co at 2.37, 2 Co at 2.39", "size_of_the_adatom's_moment_muB": 0.7}}}, "clean_surface": {"work_function_eV": {"RPBE": 4.9, "r²SCAN+rVV10": 5.22}, "top_layer's_d_band_centre_from_the_Fermi_level_eV": {"RPBE": {"Co": -1.43}}, "largest_Hirshfeld_moment_of_an_atom_muB": {"RPBE": 1.69, "r²SCAN+rVV10": 1.81}}, "free_atom": {"moment_muB": {"RPBE": 2.0, "r²SCAN+rVV10": 2.0}}, "run_times": ["r²SCAN+rVV10 relaxation of a bulk metal in the DFT code (2 atoms): 14 s on 8 vCPUs (AMD EPYC).", "r²SCAN+rVV10 relaxation of a clean slab (64 atoms): 282 s on 16 vCPUs (AMD EPYC).", "RPBE relaxation of a bulk metal in the DFT code (2 atoms): 13 s on 8 vCPUs (AMD EPYC).", "RPBE relaxation of a clean slab, 2 runs (64 atoms): 45 to 402 s each on 16 vCPUs (Intel Xeon, Intel Xeon 6975P-C).", "search for sites and paths on the learned potential PET-OMat-S v1.0.0 (65 atoms): 120 s on 8 vCPUs (Intel Xeon).", "RPBE single points that steer the search in the DFT code, 3 runs (65 atoms): 12 to 13 s each on one H100.", "search for sites and paths on the learned potential PET-OMat-S v1.0.0, corrected to the DFT points so far, 3 runs (65 atoms): 105 to 348 s each on 8 vCPUs (AMD EPYC, Intel Xeon).", "RPBE points that settle a minimum, and its search for lower states, in the DFT code, 3 runs (65 atoms): 35 to 42 s each on one H100.", "RPBE points that settle a saddle, and its search for lower states, in the DFT code, 3 runs (65 atoms): 43 to 83 s each on one H100.", "RPBE single point of a clean slab, with the search for lower states, in the DFT code (64 atoms): 152 s on 16 vCPUs (AMD EPYC).", "RPBE states of a free atom in the DFT code (1 atoms): 24 s on 8 vCPUs (AMD EPYC).", "RPBE single points for the adatom's vibrations in the DFT code, 2 runs (65 atoms): 23 to 34 s each on one H100.", "r²SCAN+rVV10 single point of a clean slab, with the search for lower states, in the DFT code (64 atoms): 618 s on 16 vCPUs (Intel Xeon).", "r²SCAN+rVV10 states of a free atom in the DFT code (1 atoms): 323 s on 8 vCPUs (AMD EPYC).", "r²SCAN+rVV10 points that settle a minimum, and its search for lower states, in the DFT code, 3 runs (65 atoms): 35 to 41 s each on one H100.", "r²SCAN+rVV10 points that settle a saddle, and its search for lower states, in the DFT code, 3 runs (65 atoms): 52 to 226 s each on one H100.", "search for sites and paths on the learned potential PET-OMAD-S v1.0.0, corrected to the DFT points so far, 3 runs (65 atoms): 82 to 325 s each on 8 vCPUs (AMD EPYC, Intel Xeon).", "r²SCAN+rVV10 single points that steer the search in the DFT code, 2 runs (65 atoms): 13 to 16 s each on one H100."]}